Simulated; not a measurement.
{"formula": "NbV5Ru4", "space_group": "P4/mmm", "property": "relaxed structure and formation energy", "method": {"name": "r²SCAN", "program": "dft", "known_error": "On magnetic metals in our tests, it missed measured formation enthalpies by 0.08 eV per atom and volumes by 2% on average. Its competing phases and elements may have used any of our builds. Put on one zero, their energies agreed within 0.13 meV per atom in nine of ten, but about one magnetic run in fifty ended in another state."}, "notes": ["A learned potential took the relaxation's first steps, and DFT finished it. No distortion of lower symmetry was looked for, except any that an order of spins or orbitals brings, so the crystal may be unstable against one.", "The hull is built from a list of measured and predicted phases of these elements, in the same method. Most of those were relaxed by a learned potential and then loosely by DFT, which in a few left the potential's cell as it was.", "In our tests the cohesive energies of 22 transition metals missed by 0.4 eV per atom on average, and a compound carries its elements' errors in proportion.", "The states at the Fermi level are averaged over about 0.1 eV.", "A label such as V1 counts that element's sites, in the structure's order.", "The formation energy is relative to bcc Nb, bcc V and hcp Ru.", "Our list of phases has no other structure of this formula, so none was compared.", "r²SCAN can give a metal moments that are too large, or that the real one lacks, and can choose the wrong order."], "values": {"formation_energy_eV_per_atom": -0.269, "energy_above_hull_meV_per_atom": 86, "cohesive_energy_eV_per_atom": 5.77, "band_gap_eV": 0.0, "states_at_fermi_level_per_eV_per_atom": 0.86, "unenhanced_sommerfeld_coefficient_mJ_per_K2_per_mol_of_atoms": 2.02, "density_g_per_cm3": 9.01, "volume_Å3_per_atom": 13.85, "magnetic_order": "antiferromagnetic", "kind_of_order_is_decided_in_this_method": true, "net_moment_μB_per_formula_unit": 0.0, "dimensions_of_bonding": 3, "is_polar": false, "nearest_neighbours_Å": {"V–Ru": 2.59, "Nb–V": 2.68}, "neighbours": {"Nb": "8 V at 2.68 Å, 4 Nb at 3.02 Å and 2 Ru at 3.13 Å", "V1": "8 Ru at 2.59 Å and 6 V (2 at 2.99 and 4 at 3.02 Å)", "V2": "4 Ru at 2.61 Å, 4 Nb at 2.68 Å and 6 V (1 at 3.00, 4 at 3.02 and 1 at 3.24 Å)", "V3": "8 Ru (4 at 2.60 and 4 at 2.62 Å) and 6 V (1 at 2.99, 1 at 3.00 and 4 at 3.02 Å)", "Ru1": "8 V (4 at 2.60 and 4 at 2.61 Å), 5 Ru (1 at 3.00 and 4 at 3.02 Å) and 1 Nb at 3.13 Å", "Ru2": "8 V (4 at 2.59 and 4 at 2.62 Å) and 6 Ru (1 at 2.95, 1 at 3.00 and 4 at 3.02 Å)"}, "lowest_mixture_of_other_formulas": [{"formula": "V5Ru3", "space_group": "Cmmm", "share_of_atoms": 0.8, "formation_energy_eV_per_atom": -0.367, "structure_is_from": "Alexandria"}, {"formula": "NbRu", "space_group": "Immm", "share_of_atoms": 0.2, "formation_energy_eV_per_atom": -0.309, "structure_is_by_analogy": true}], "energy_above_that_mixture_meV_per_atom": 86}, "structure": {"cell": {"a": 3.016, "c": 15.226}, "sites": [["Nb", "1a", 0, 0, 0], ["V", "1d", 0.5, 0.5, 0.5], ["V", "2h", 0.5, 0.5, 0.1065], ["V", "2h", 0.5, 0.5, 0.3038], ["Ru", "2g", 0, 0, 0.2058], ["Ru", "2g", 0, 0, 0.4032]], "relaxed_in": "r²SCAN", "before_relaxation": {"source": "a calculated one from the Alexandria database", "space_group": "P4/mmm", "cell": {"a": 3.034, "c": 15.28}, "sites": [["Nb", "1a", 0, 0, 0], ["V", "1d", 0.5, 0.5, 0.5], ["V", "2h", 0.5, 0.5, 0.1041], ["V", "2h", 0.5, 0.5, 0.3023], ["Ru", "2g", 0, 0, 0.2062], ["Ru", "2g", 0, 0, 0.4032]]}}, "run_times": {"relaxation_and_ground_state": ["The learned potential PET-OMat, first guess at the structure, which DFT may not use (10 atoms): 13 s on 4 vCPUs (Intel Xeon).", "r²SCAN single point, 11 runs (10 atoms): from 9 s (64 k-points, spin-polarised) to 92 s (324 k-points, spin-polarised, light settings) on 4 vCPUs, summing to 4.7 min.", "r²SCAN single point, 15 runs (spin-polarised): from 11 s (20 atoms, 162 k-points, light settings) to 53 s (40 atoms, 128 k-points, light settings) on 16 vCPUs (AMD EPYC), summing to 6.4 min.", "r²SCAN relaxation, 2 runs (spin-polarised, 6 steps): 17 s (10 atoms, 288 k-points) and 43 s (20 atoms, 144 k-points) on 16 vCPUs (AMD EPYC).", "r²SCAN single point, 10 runs (20 atoms, spin-polarised, light settings): from 28 s to 3.1 min (both of those: 200 k-points) on 16 vCPUs (AMD EPYC), summing to 13 min.", "r²SCAN relaxation, 2 runs (20 atoms, spin-polarised): 5.7 min (144 k-points, 8 steps) and 7.2 min (392 k-points, 5 steps) on 16 vCPUs (AMD EPYC).", "r²SCAN single point with band energies (20 atoms, 392 k-points, bands at 126 k-points, spin-polarised): 69 s on 16 vCPUs (AMD EPYC).", "Together these used 9.5 vCPU-hours."]}}